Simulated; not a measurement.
{"formula": "MnFe2F8", "space_group": "I-42m", "property": "magnetic ordering temperature, exchange couplings and magnons", "method": {"name": "r²SCAN+U (U = 1.7 eV on Mn and 2.5 eV on Fe) fit to collinear orders' energies, with a classical Monte Carlo", "program": "The DFT code and UppASD 6.0.2", "known_error": "On oxides and fluorides with a U it was mostly too low, and came within a quarter of the measured ordering temperature for 7 of 9 in our first test but only 1 of 11 in a second, where it gave 0.1 to 2 times the measured one, and it was far too high for a ferromagnetic iodide."}, "notes": ["The couplings are from the energies of collinear orders, with the relaxed crystal held. 23 runs were made, in cells of up to 22 atoms. The k-meshes have 36 to 75 points.", "The magnons are from linear spin-wave theory without anisotropy.", "The Curie–Weiss temperature is much rougher than an ordering temperature, and can have the wrong sign where couplings compete.", "A coupling's neighbours are the number of such pairs that an atom of its first site has, on average.", "With the same couplings, quantum spins S would have mean-field and Curie–Weiss temperatures (S + 1)/S times as large as these classical ones.", "With a U the couplings and magnons may still be too strong. Classical spins order too low, which can hide that in the temperature.", "The remaining notes are on the crystal's structure and ground state.", "In our tests on five chlorides and bromides, the gap in r²SCAN with a U was up to 1.5 eV too narrow. We have tested no fluoride, whose gap may be several eV too narrow.", "r²SCAN+U can choose the wrong magnetic order, or give one to a crystal that really has none."], "caution": "Some of these results are doubtful; see the notes after them.", "structure": {"cell": {"a": 4.698, "c": 11.343}, "sites": [["Mn", "2a", 0, 0, 0], ["Fe", "4e", 0, 0, 0.3206], ["F", "8i", 0.2042, 0.2042, 0.1896], ["F", "8i", 0.2171, 0.2171, 0.427]], "relaxed_in": "r²SCAN+U (U = 1.7 eV on Mn and 2.5 eV on Fe)", "starting_structure": "a calculated one from the Open Quantum Materials Database"}, "values": {"neel_temperature_K": 287, "mean_field_temperature_K": 409, "curie_weiss_temperature_K": -461, "model_keeps_the_order": true, "magnon_bandwidth_meV": 44, "fastest_magnon_speed_km_per_s": 15, "slowest_magnon_speed_km_per_s": 12, "mean_spins_with_what_they_induce_μB": {"Mn": 5.0, "Fe": 5.0}, "chief_couplings": [{"pair": "Mn–Fe", "distance_Å": 3.64, "neighbours": 2, "spins": "parallel", "J_meV": -1.9}, {"pair": "Mn–Fe", "distance_Å": 3.9, "neighbours": 4, "spins": "opposed", "J_meV": -26.2}, {"pair": "Mn–Fe", "distance_Å": 3.9, "neighbours": 4, "spins": "opposed", "J_meV": -1.9}, {"pair": "Mn–Fe", "distance_Å": 5.94, "neighbours": 8, "spins": "parallel", "J_meV": -0.19}, {"pair": "Fe–Fe", "distance_Å": 3.69, "neighbours": 4, "spins": "opposed", "J_meV": -13.8}, {"pair": "Fe–Fe", "distance_Å": 4.7, "neighbours": 4, "spins": "parallel", "J_meV": -0.26}, {"pair": "Fe–Fe", "distance_Å": 6.21, "neighbours": 4, "spins": "parallel", "J_meV": -0.5}, {"pair": "Fe–Fe", "distance_Å": 6.64, "neighbours": 2, "spins": "parallel", "J_meV": -0.8}, {"pair": "Mn–Mn", "distance_Å": 6.57, "neighbours": 8, "spins": "opposed", "J_meV": -0.25}]}, "ground_state": {"method": "r²SCAN+U", "program": "dft", "energy_above_hull_meV_per_atom": 31, "magnetic_order": "antiferromagnetic"}, "notes_on_the_results": {"notes": ["They are fitted to E = −Σ J e·e over pairs of unit vectors, so a positive J favours parallel spins. There are 15 couplings, out to 7.3 Å, which take in those of longer bonds. Of the couplings, 6 are too small to tell from none, and taken as none. The fit has no separate term for one bond within that reach, at 6.64 Å, so its coupling is either missing or taken in by others. The fit misses the energies by 0.34 meV per spin, where those energies span 110 meV per spin.", "All of one atom's couplings add up to: Mn +109, Fe +104 meV. In such a sum each counts as positive where it favours this order. In the model, parallel spins lie 112 meV per spin above this order, with the structure held.", "In the model this order is stable against every small turn, so no spiral, canting or other order lies lower.", "The remaining notes are on the crystal's structure and ground state.", "The crystal's relaxation began in space group I-4 with 11 atoms in the primitive cell, and ended within 0.03 Å of the higher symmetry of space group I-42m."]}, "run_times": {"this_property": ["r²SCAN+U single point, 21 runs (spin-polarised): from 8 s (11 atoms, 75 k-points) to 29 s (22 atoms, 36 k-points) on 4 vCPUs (AMD EPYC), summing to 6.1 min.", "r²SCAN+U single point, 2 runs (22 atoms, 36 k-points, spin-polarised): 12 to 14 s each on 16 vCPUs (AMD EPYC).", "UppASD, classical Heisenberg Monte Carlo temperature scan with the model's ground state and spin waves (6 spins and 72 couplings per cell, supercells of some thousands of spins): 22 s on 16 vCPUs (AMD EPYC).", "Together these used 37 vCPU-minutes."]}}